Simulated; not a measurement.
{"formula": "C12H6O4S4", "space_group": "P2_1/c", "property": "relaxed structure and formation energy", "method": {"name": "r²SCAN+rVV10", "program": "dft", "known_error": "On molecular and organic crystals with hydrogen in our tests, none with a Hubbard U, it put 14 formation energies 0.1 eV per atom below their measured enthalpies, and made volumes 5% too small, on average. Its competing phases and elements may have used any of our builds. Put on one zero, their energies agreed within 0.13 meV per atom in nine of ten, but about one magnetic run in fifty ended in another state."}, "notes": ["The hull is built from a list of measured and predicted phases of these elements, in the same method. Most of those were relaxed by a learned potential and then loosely by DFT, which in a few left the potential's cell as it was.", "The formation energy leaves out zero-point energy, which matters with so much hydrogen.", "The cohesive energy is relative to free atoms, and not to free molecules.", "An organic compound can lie far above the hull and still keep, since its bonds change only over high barriers.", "The groups are judged by their atoms' distances, and leave out bonds to metals.", "A label such as C1 counts that element's sites, in the structure's order.", "The formation energy is relative to graphite, H₂ molecules, O₂ molecules and orthorhombic S₈.", "Our list of phases has no other structure of this formula, so none was compared."], "caution": "Some of these results are doubtful; see the notes after them.", "structure": {"cell": {"a": 6.516, "b": 16.136, "c": 6.079, "beta": 103.06}, "sites": [["C", "4e", 0.0443, 0.0277, 0.0875], ["C", "4e", 0.0827, 0.1306, 0.4178], ["C", "4e", 0.1045, 0.177, 0.6167], ["C", "4e", 0.2485, 0.0441, 0.1892], ["C", "4e", 0.2687, 0.1013, 0.3741], ["C", "4e", 0.3142, 0.1828, 0.7235], ["H", "4e", 0.0228, 0.7041, 0.8202], ["H", "4e", 0.3827, 0.2136, 0.8806], ["H", "4e", 0.3828, 0.0157, 0.1427], ["O", "4e", 0.2247, 0.6549, 0.4446], ["O", "4e", 0.2644, 0.5392, 0.1917], ["S", "4e", 0.1269, 0.5912, 0.2879], ["S", "4e", 0.4774, 0.1325, 0.5816]], "relaxed_in": "r²SCAN+rVV10", "before_relaxation": {"source": "a measured one from the Crystallography Open Database", "space_group": "P2_1/c", "cell": {"a": 6.546, "b": 16.437, "c": 6.099, "beta": 102.88}, "sites": [["C", "4e", 0.0436, 0.0274, 0.0892], ["C", "4e", 0.0788, 0.1301, 0.4141], ["C", "4e", 0.0979, 0.1782, 0.609], ["C", "4e", 0.2449, 0.0427, 0.1922], ["C", "4e", 0.2632, 0.1005, 0.3757], ["C", "4e", 0.3049, 0.184, 0.7158], ["H", "4e", 0.0152, 0.7027, 0.8414], ["H", "4e", 0.3525, 0.2136, 0.8512], ["H", "4e", 0.3617, 0.0183, 0.1493], ["O", "4e", 0.2222, 0.6523, 0.45], ["O", "4e", 0.2659, 0.5408, 0.1956], ["S", "4e", 0.1284, 0.5906, 0.2915], ["S", "4e", 0.4703, 0.1325, 0.5813]]}}, "values": {"formation_energy_eV_per_atom": -0.091, "energy_above_hull_meV_per_atom": 358, "cohesive_energy_eV_per_atom": 5.1, "band_gap_eV": 1.18, "gap_is_direct": false, "least_direct_gap_eV": 1.38, "density_g_per_cm3": 1.83, "volume_Å3_per_atom": 11.97, "magnetic_order": "none", "covalent_groups_of_non_metals_per_formula_unit": {"C12H6O4S4": 1}, "dimensions_of_bonding": 0, "is_polar": false, "nearest_neighbours_Å": {"C–H": 1.08, "C–C": 1.36, "O–S": 1.45, "C–S": 1.71}, "neighbours": {"C1, C2 and C5": "2 C at 1.36 to 1.44 Å (115 to 131° apart) and 1 S at 1.71 to 1.80 Å", "C3 and C4": "1 H at 1.08 Å and 2 C at 1.36 to 1.44 Å (C–C–C 110 to 113°)", "C6": "1 H at 1.08 Å, 1 C at 1.38 Å and 1 S at 1.72 Å (C–C–S 113°)", "H1, H2 and H3": "1 C at 1.08 Å", "O1 and O2": "1 S at 1.45 Å", "S1": "2 O at 1.45 Å (117° apart) and 2 C at 1.75 and 1.80 Å", "S2": "2 C at 1.71 and 1.72 Å (92° apart)"}, "lowest_mixture_of_other_formulas": [{"formula": "C", "share_of_atoms": 0.442}, {"formula": "H2O", "space_group": "R-3", "share_of_atoms": 0.346, "formation_energy_eV_per_atom": -1.067, "structure_is_from": "the Materials Project"}, {"formula": "S", "share_of_atoms": 0.154}, {"formula": "CO2", "space_group": "Pa-3", "share_of_atoms": 0.058, "formation_energy_eV_per_atom": -1.384, "structure_is_from": "the Materials Project"}], "energy_above_that_mixture_meV_per_atom": 358}, "measured": ["Measured at 100 K: a = 6.546 Å, b = 16.437 Å, c = 6.099 Å and β = 102.88° (Journal of Organic Chemistry, 2008; COD 4023766). The relaxed volume is 2.7% smaller. In the measured cell, the relaxed fractional coordinates put every atom but H within 0.08 Å of its measured place, and every H within 0.24 Å. A measured place of H is often rough, above all where it was found with X-rays, which hardly see H and put it too near the atom that it is bonded to."], "notes_on_the_results": {"notes": ["DFT reaches this structure both by itself and after a learned potential has taken the relaxation's first steps. No distortion of lower symmetry was looked for, except any that an order of spins or orbitals brings, so the crystal may be unstable against one.", "The strongest bonds, judged by their lengths, form separate C₁₂H₆O₄S₄ groups, and the shortest contact between those is H–O at 2.32 Å. Between atoms other than H it is C–O at 2.98 Å.", "No moments survive from a start with parallel spins.", "The band gap is indirect, from Γ to the zone-boundary point k = (0.5, 0.5, −0.5). The least direct gap lies at Γ. Here k is in the reciprocal axes of the conventional cell.", "In our tests on crystals of molecules, so narrow a gap in r²SCAN+rVV10 was typically 25 to 40% narrower than HSE06's, which may itself be too narrow."]}, "run_times": {"relaxation_and_ground_state": ["The learned potential PET-MAD, first guess at the structure, which DFT may not use (52 atoms): 28 s on 4 vCPUs (AMD EPYC).", "r²SCAN+rVV10 single point, 2 runs (52 atoms, 16 k-points, spin-polarised): 13 s each on 16 vCPUs (AMD EPYC).", "r²SCAN+rVV10 relaxation, 4 runs (52 atoms): from 14 s (10 k-points, 9 steps) to 27 s (16 k-points, 14 steps) on 16 vCPUs (AMD EPYC), summing to 74 s.", "r²SCAN+rVV10 single point with band energies, 2 runs (52 atoms, 16 k-points): 11 s (bands at 27 k-points) and 27 s (bands at 55 k-points) on 16 vCPUs (AMD EPYC).", "Together these used 39 vCPU-minutes."]}}